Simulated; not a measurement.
{"formula": "RbAu(SO4)2", "space_group": "P-1", "property": "band gap under pressure", "method": {"name": "r²SCAN, from cells of slightly less and more volume with the shape and atoms relaxed, at 0 K", "program": "dft", "known_error": "In our tests of r²SCAN on nine mostly stiff crystals without moments, the gap's dE/d ln V was on average 1.0 eV from the measured one and its dE/dP 7 meV per GPa, though a soft crystal's error per GPa can be many times that."}, "notes": ["The slopes leave out spin–orbit coupling, which can change them.", "The remaining notes are on the crystal's structure and ground state.", "In our tests on compounds of Rh, Ir, Pd, Pt or Au with oxygen or a halogen, the gap in r²SCAN was typically 30 to 50% narrower than HSE06's, which may itself be too wide."], "caution": "Some of these results are doubtful; see the notes after them.", "structure": {"cell": {"a": 4.221, "b": 5.041, "c": 8.89, "alpha": 78.09, "beta": 89.04, "gamma": 74.19}, "sites": [["Rb", "1a", 0, 0, 0], ["Au", "1g", 0, 0.5, 0.5], ["S", "2i", 0.456, 0.614, 0.7363], ["O", "2i", 0.2162, 0.7369, 0.5951], ["O", "2i", 0.2474, 0.6015, 0.313], ["O", "2i", 0.3226, 0.4498, 0.8604], ["O", "2i", 0.4558, 0.1469, 0.2309]], "relaxed_in": "r²SCAN", "starting_structure": "a measured one from the Crystallography Open Database"}, "values": {"gap_slope_with_pressure_meV_per_GPa": -7.6, "gap_slope_with_log_volume_eV": 0.16, "least_direct_gap_slope_with_log_volume_eV": -0.09, "hydrostatic_bulk_modulus_GPa": 20.5}, "ground_state": {"method": "r²SCAN", "program": "dft", "energy_above_hull_meV_per_atom": 0, "band_gap_eV": 2.22, "band_gap_with_spin_orbit_eV": 2.27, "magnetic_order": "none"}, "notes_on_the_results": {"notes": ["With 2% less and more volume (steps of 0.02 in ln V), and the shape and atoms relaxed, the pressure changes by +0.45 and −0.37 GPa, which is a bulk modulus of 20.5 GPa. Each 1% of volume changes a by 0.17%, b by 0.52% and c by 0.15%, and the angles too.", "The r²SCAN gap changes by −2 meV when squeezed and by +4 meV when stretched, so dE/d ln V is 0.16 eV and dE/dP is −7.6 meV per GPa.", "The least direct gap changes by +3 meV when squeezed and by 0 meV when stretched, so its dE/d ln V is −0.09 eV and its dE/dP is 4.3 meV per GPa. The two sides differ, so that slope is rough.", "A slope of under 1 eV in the volume is within the method's error, so even its sign is unsure."]}, "run_times": {"this_property": ["r²SCAN relaxation in a fixed cell, 11 runs (12 atoms, 240 k-points): from 15 s (2 steps) to 46 s (7 steps) on 16 vCPUs (AMD EPYC), summing to 4.5 min.", "r²SCAN single point with band energies, 3 runs (12 atoms): from 8 s (64 k-points, bands at 115 k-points) to 12 s (60 k-points, bands at 112 k-points) on 16 vCPUs (AMD EPYC), summing to 29 s.", "Together these used 79 vCPU-minutes."]}}